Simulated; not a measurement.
{"material": "amorphous Co₇₀B₂₄Fe₆", "nominal_atomic_percent": {"B": 24.0, "Co": 70.0, "Fe": 6.0}, "how_its_cells_were_made": "The learned potential PET-OMat-S 1.0 cooled 4 melts of about 100 atoms (starting temperature 2400 to 2800 K) at 67 to 76 K/ps, with its pressure corrected to DFT's, to 45% of their starting temperature, and then to 300 K in a few ps. VASP, in r²SCAN at one k-point, with collinear spin from a ferromagnetic start, then relaxed each glass's atoms and volume at 0 K. So fast a quench leaves more disorder than a real glass has, and the composition may really crystallise or unmix.", "cell": "Number 3 of 4. One cell's values scatter about the glass's.", "atoms_in_the_cell": {"B": 24, "Co": 70, "Fe": 6}, "structure": {"method": "A learned potential's quench, relaxed in r²SCAN by VASP.", "cubic_cell_side_angstrom": 9.844, "positions_angstrom": {"B": [[3.13, 6.09, 2.96], [3.76, 3.16, 0.7], [5.2, 8.71, 2.3], [6.0, 3.33, 8.31], [8.3, 1.69, 0.1], [5.3, 8.69, 5.64], [1.97, 9.48, 5.48], [5.08, 6.9, 0.15], [3.04, 2.34, 6.72], [0.61, 3.49, 1.98], [8.56, 5.66, 9.21], [0.98, 0.6, 7.89], [6.33, 6.28, 3.88], [1.24, 3.97, 4.74], [0.17, 6.52, 4.12], [1.57, 8.79, 7.18], [2.19, 4.93, 8.33], [4.88, 1.62, 1.38], [6.79, 6.51, 7.24], [8.46, 8.98, 5.01], [3.72, 9.15, 3.15], [6.28, 2.35, 2.57], [3.97, 3.74, 6.09], [7.56, 0.59, 7.25]], "Co": [[4.12, 1.49, 9.3], [5.06, 7.41, 7.92], [2.08, 8.14, 3.73], [1.39, 8.72, 1.5], [8.18, 6.87, 5.23], [1.98, 4.04, 6.58], [0.12, 5.55, 5.98], [2.23, 4.26, 2.94], [5.9, 6.88, 1.98], [0.56, 8.68, 9.01], [1.82, 2.49, 8.41], [4.45, 4.96, 4.35], [9.09, 7.39, 0.73], [9.41, 3.37, 5.91], [4.38, 7.43, 3.84], [6.41, 0.63, 5.43], [8.2, 3.03, 1.83], [7.76, 2.71, 4.08], [4.27, 3.0, 2.71], [4.25, 5.08, 1.48], [5.29, 0.64, 3.2], [1.23, 1.59, 6.04], [8.11, 9.47, 9.13], [9.57, 4.96, 0.97], [0.25, 4.51, 8.34], [9.54, 4.58, 3.56], [0.4, 0.05, 4.24], [8.13, 6.25, 2.79], [6.3, 4.44, 2.86], [5.68, 4.51, 6.63], [5.42, 8.98, 0.19], [9.42, 0.42, 1.4], [6.6, 1.49, 8.77], [3.91, 3.78, 8.45], [1.65, 6.73, 7.46], [3.48, 7.48, 1.5], [8.0, 5.01, 7.31], [7.28, 2.69, 6.69], [3.57, 0.09, 1.35], [3.37, 8.07, 6.15], [0.43, 2.32, 3.65], [7.91, 3.58, 9.18], [9.18, 1.82, 7.94], [2.94, 0.44, 7.43], [0.2, 2.61, 0.23], [7.4, 8.65, 1.66], [1.79, 0.63, 9.78], [0.62, 7.85, 5.57], [1.13, 6.37, 2.33], [3.12, 8.47, 9.05], [9.39, 9.43, 6.9], [5.61, 6.73, 5.68], [3.5, 6.08, 9.24], [5.79, 3.22, 0.57], [7.21, 5.25, 0.89], [2.04, 4.27, 0.4], [5.5, 2.76, 4.73], [6.66, 8.37, 4.01], [9.28, 8.19, 3.16], [2.18, 2.16, 1.58], [2.22, 5.96, 4.8], [5.86, 5.28, 8.89], [3.71, 5.76, 6.82], [8.71, 1.21, 5.49], [4.96, 2.09, 6.98], [1.33, 6.58, 9.8], [7.92, 0.48, 3.32], [7.14, 8.46, 6.7], [6.85, 0.97, 1.2], [2.95, 2.81, 4.67]], "Fe": [[3.97, 0.54, 5.26], [7.09, 7.33, 9.28], [9.05, 7.15, 7.76], [2.42, 0.84, 3.46], [5.28, 9.7, 7.63], [7.34, 4.73, 5.01]]}}, "density": {"method": "The volume that VASP's r²SCAN gave after the learned potential's quench.", "known_error": "Against 31 measured amorphous metals it was 3% high on average, and its root-mean-square error in a change was 9%.", "g_per_cm3": 8.21}}